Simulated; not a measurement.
{"formula": "RbH5P2O8", "space_group": "C2/c", "property": "Seebeck coefficient against doping and temperature", "of": {"carriers": "electrons"}, "method": {"name": "Boltzmann equation at a constant relaxation time, on r²SCAN's bands with spin–orbit coupling", "program": "The DFT code and BoltzTraP2 26.3.1", "known_error": "In our only tests with gaps over 1 eV in r²SCAN, on three oxides and TiCoSb, whose gaps reach 2.2 eV, it fell short of all 14 measured coefficients, typically by a third. Our checks add no k-points between the lines that a note describes, so a value can occasionally be off by several times what they show, above all where many bands cross near an edge, as in a supercell."}, "notes": ["Each mass is that of one parabolic band with as many electrons and the same conductivity or Seebeck coefficient.", "The values without an axis are for grains of all orientations side by side. In so low a symmetry the axes are the conductivity's principal ones, which are found anew at each doping and temperature.", "While one sign of carrier conducts, the coefficient depends on how the relaxation time changes with energy, and not on its length. The second set of values has scattering in proportion to the density of states, which in doped crystals missed measurements by more, nearly always falling short, and sometimes had the wrong sign.", "The highest power factor is sought among the dopings of 10¹⁷ to 10²¹ per cm³ that give the coefficient the carriers' own sign, and leave the Fermi level within 0.5 eV of the gap.", "Doping only moves the Fermi level in the static crystal's bands, which is crude at 10²¹ per cm³. Phonon drag and polarons are left out, and whether the crystal can be so doped or so heated isn't calculated.", "The remaining notes are on the crystal's structure and ground state.", "The gap in r²SCAN is typically 20 to 30% too narrow, by our tests."], "caution": "Some of these results are doubtful; see the notes after them.", "values": {"net_doping_per_cm3": [1e+18, 1e+19, 1e+20, 1e+21], "seebeck_coefficient_microvolt_per_K": {"300 K": [-408, -217, -70, null], "600 K": [-498, -302, -127, null], "900 K": [-551, -354, -169, null]}, "seebeck_coefficient_with_scattering_by_density_of_states_microvolt_per_K": {"300 K": [-364, -177, -47, null], "600 K": [-452, -258, -92, null], "900 K": [-504, -308, -129, null]}, "seebeck_coefficient_by_axis_microvolt_per_K": {"best conducting": {"300 K": [-408, -217, -70, null], "600 K": [-498, -302, -128, null], "900 K": [-552, -355, -170, null]}, "second": {"300 K": [-408, -217, -71, null], "600 K": [-498, -303, -127, null], "900 K": [-551, -354, -169, null]}, "third": {"300 K": [-408, -217, -70, null], "600 K": [-498, -302, -127, null], "900 K": [-551, -354, -169, null]}}, "conductivity_over_relaxation_time_1e18_per_ohm_m_s": {"300 K": [0.054, 0.54, 5.2, null], "600 K": [0.053, 0.53, 5.2, null], "900 K": [0.052, 0.52, 5.1, null]}, "conductivity_over_relaxation_time_by_axis_1e18_per_ohm_m_s": {"best conducting": {"300 K": [0.055, 0.55, 5.4, null], "600 K": [0.054, 0.54, 5.3, null], "900 K": [0.053, 0.53, 5.2, null]}, "second": {"300 K": [0.055, 0.55, 5.4, null], "600 K": [0.054, 0.54, 5.3, null], "900 K": [0.053, 0.53, 5.2, null]}, "third": {"300 K": [0.052, 0.51, 5.0, null], "600 K": [0.051, 0.51, 5.0, null], "900 K": [0.05, 0.5, 4.9, null]}}, "fermi_level_above_the_conduction_band_bottom_eV": {"300 K": [-0.06, 0.01, 0.15, null], "600 K": [-0.17, -0.04, 0.13, null], "900 K": [-0.3, -0.12, 0.11, null]}, "conductivity_mass_in_electron_masses": {"300 K": [0.52, 0.52, 0.54, null], "600 K": [0.53, 0.53, 0.54, null], "900 K": [0.54, 0.54, 0.55, null]}, "seebeck_mass_in_electron_masses": {"300 K": [0.52, 0.52, 0.52, null], "600 K": [0.52, 0.52, 0.52, null], "900 K": [0.52, 0.52, 0.53, null]}, "highest_power_factor_over_relaxation_time_1e10_W_per_m_K2_s": {"300 K": 3.0, "600 K": 8.4, "900 K": 15}, "doping_at_that_power_factor_per_cm3": {"300 K": 3e+19, "600 K": 1e+20, "900 K": 2e+20}, "seebeck_coefficient_at_that_power_factor_microvolt_per_K": {"300 K": -128, "600 K": -130, "900 K": -135}, "gap_of_these_bands_eV": 6.48}, "structure": {"cell": {"a": 10.263, "b": 7.778, "c": 9.578, "beta": 102.03}, "sites": [["Rb", "4a", 0, 0, 0], ["H", "4e", 0, 0.304, 0.25], ["H", "8f", 0.1574, 0.4599, 0.4804], ["H", "8f", 0.181, 0.2619, 0.8209], ["P", "8f", 0.1822, 0.4469, 0.1981], ["O", "8f", 0.0819, 0.2994, 0.1777], ["O", "8f", 0.1497, 0.4153, 0.5766], ["O", "8f", 0.179, 0.1311, 0.8136], ["O", "8f", 0.1897, 0.4573, 0.8368]], "relaxed_in": "r²SCAN", "starting_structure": "a calculated one from the Materials Project"}, "ground_state": {"method": "r²SCAN", "program": "dft", "energy_above_hull_meV_per_atom": 0, "magnetic_order": "none"}, "notes_on_the_results": {"notes": ["The bands have a gap of 6.48 eV, against a gap of 6.48 eV without spin–orbit coupling.", "Within 0.3 eV of their bottom, the conduction bands have minima at Γ (one valley).", "The sums count the calculated bands' states within 1.2 eV of the band edges, with BoltzTraP2's limit on the Fermi function's argument (fd._FD_XMAX) set to 60. For the second set, our script finds the mean squared velocity at each energy in bins of 0.005 meV, on up to eight randomly shifted k-meshes.", "BoltzTraP2 interpolated the bands from 361 k-points that symmetry leaves distinct, and misses further points near the edges by about 1 meV. The crystal's lattice planes lie up to 9.4 Å apart, so each k-point near a band edge was put on a line of 12 across the zone, at right angles to those planes. As a check, the sums were repeated with lines of half as many, and with a Fourier series that is smoother from one line to the next, each time with other random shifts. That changes the given tables of Seebeck coefficients and conductivities by 5% or less, with a coefficient's size taken as at least 86 μV/K and at most 500.", "A null Seebeck coefficient at one doping is where the Fermi level would lie over 0.5 eV beyond the gap, which wasn't calculated."]}, "run_times": {"this_property": ["r²SCAN+SOC single point with band energies, 3 runs (32 atoms, 30 k-points): from 53 s (bands at 35 k-points) to 71 s (bands at 34 k-points) on 16 vCPUs (Intel Xeon), summing to 3.1 min.", "r²SCAN+SOC single point with band energies, 2 runs (32 atoms, 30 k-points): 2.5 min (bands at 129 k-points) and 3.2 min (bands at 128 k-points) on 16 vCPUs (Intel Xeon).", "BoltzTraP2, band interpolation and Boltzmann transport, 3 runs (32 atoms, 15 bands): from 15 s (244 irreducible k-points) to 19 s (361 irreducible k-points) on 4 vCPUs (AMD EPYC), summing to 53 s.", "BoltzTraP2, band interpolation and search for valleys (32 atoms, 15 bands, 110 irreducible k-points): 2 s on 4 vCPUs (AMD EPYC).", "Together these used 2.4 vCPU-hours."]}}